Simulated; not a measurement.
{"formula": "SrMg2As2", "space_group": "P-3m1", "property": "effective masses", "method": {"name": "r²SCAN+rVV10 without spin–orbit coupling or phonons, as the bare bands' conductivity masses, averaged over each edge's carriers at 300 K", "program": "The DFT code and BoltzTraP2 26.3.1", "known_error": "In our tests against HSE06 with spin–orbit coupling, r²SCAN's mean masses were 8% off for the electrons of 12 semiconductors and 13% off for the holes of nine, which were mostly too light."}, "notes": ["A carrier's mass is the harmonic mean over directions.", "The distance to the next band is the least at one k-point, among the states within 0.1 eV of the edge.", "The remaining notes are on the crystal's structure and ground state.", "The gap in r²SCAN+rVV10 is typically 20 to 30% too narrow, by our tests."], "values": {"electron_mass_mₑ": 0.39, "electron_masses_by_direction_mₑ": {"in the ab plane": 0.28, "along c": 1.9}, "electron_density_of_states_mass_mₑ": 1.4, "effective_density_of_conduction_states_at_300_K_per_cm3": 4.2e+19, "conduction_bottom_at": "M", "distance_to_the_next_conduction_band_eV": 1.36, "hole_mass_mₑ": 0.63, "hole_masses_by_direction_mₑ": {"in the ab plane": 0.63, "along c": 0.61}, "hole_density_of_states_mass_mₑ": 1.5, "effective_density_of_valence_states_at_300_K_per_cm3": 4.4e+19, "valence_top_at": "Γ", "distance_to_the_next_valence_band_eV": 0.0}, "structure": {"cell": {"a": 4.402, "c": 7.381}, "sites": [["Sr", "1a", 0, 0, 0], ["Mg", "2d", "1/3", "2/3", 0.3714], ["As", "2d", "1/3", "2/3", 0.7381]], "relaxed_in": "r²SCAN+rVV10", "starting_structure": "a calculated one from the Materials Project"}, "ground_state": {"method": "r²SCAN+rVV10", "program": "dft", "energy_above_hull_meV_per_atom": 0, "magnetic_order": "none"}, "run_times": {"this_property": ["r²SCAN+rVV10 single point with band energies, 3 runs (5 atoms, 75 k-points): from 7 s (bands at 54 k-points) to 21 s (bands at 247 k-points) on 4 vCPUs (AMD EPYC), summing to 47 s.", "r²SCAN+rVV10 single point with band energies, 3 runs (5 atoms, 75 k-points): from 5 s (bands at 320 k-points) to 9 s (bands at 257 k-points) on 16 vCPUs, summing to 21 s.", "BoltzTraP2, band interpolation and Boltzmann transport (5 atoms, 4 bands, 772 irreducible k-points): 31 s on 4 vCPUs (AMD EPYC).", "Together these used 11 vCPU-minutes."]}}